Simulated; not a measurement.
{"formula": "Mn3(PO4)2", "space_group": "P2_1/c", "property": "refractive index and optical absorption", "method": {"name": "r²SCAN+U by independent particles, moved to HSE06's gap, without excitons, local fields, phonons or spin–orbit coupling", "program": "dft", "known_error": "We have no test on magnets, and in our tests on 54 other crystals with direct gaps over 1.2 eV, it missed the refractive index measured below the gap by 3% on average."}, "notes": ["In a magnet one shift for all transitions is crude, and those within an ion's own shell, which colour many such crystals, are missing.", "The onsets share the error of HSE06's gap. We have no test on such salts of divalent manganese, and in our tests on ten ionic halides without moments, to which it gave 4 to 6 eV, HSE06 was 1.1 to 2.6 eV narrower than the measured band gap.", "The remaining notes are on the crystal's structure and ground state.", "A crystal with this formula and space group has been made, but this one began from another, predicted structure, and needn't have the same arrangement of atoms.", "In our tests on oxides of divalent Mn or Ni, the gap in r²SCAN with a U was mostly too narrow, by up to 1.8 eV.", "r²SCAN+U can choose the wrong magnetic order, or give one to a crystal that really has none."], "structure": {"cell": {"a": 6.191, "b": 4.895, "c": 10.6, "beta": 90.6}, "sites": [["Mn", "2a", 0, 0, 0], ["Mn", "4e", 0.2658, 0.0134, 0.7174], ["P", "4e", 0.239, 0.5684, 0.8987], ["O", "4e", 0.0364, 0.7167, 0.8387], ["O", "4e", 0.22, 0.2431, 0.3925], ["O", "4e", 0.2476, 0.6757, 0.0352], ["O", "4e", 0.4274, 0.6748, 0.8192]], "relaxed_in": "r²SCAN+U (U = 1.7 eV on Mn)", "starting_structure": "a calculated one from the Materials Project"}, "values": {"refractive_index_at_long_wavelengths": 1.68, "electronic_permittivity": 2.83, "refractive_index_at_589_nm": 1.7, "refractive_index_at_589_nm_by_polarisation": {"at 40° from a": 1.68, "along b": 1.71, "at 40° from c": 1.71}, "birefringence_at_long_wavelengths": 0.035, "birefringence_at_589_nm": 0.036, "abbe_number": 59, "onset_of_direct_absorption_at_1_per_μm_eV": 5.53, "onset_above_band_gap_eV": 0.86, "onset_of_direct_absorption_at_10_per_μm_eV": 6.73, "direct_absorption_at_589_nm_per_μm": 0, "efficiency_of_an_ideal_solar_cell_0.5_μm_thick_by_direct_absorption_percent": 0.0}, "ground_state": {"method": "r²SCAN+U", "program": "dft", "energy_above_hull_meV_per_atom": 0, "magnetic_order": "antiferromagnetic"}, "notes_on_the_results": {"notes": ["Every transition is moved up by 1.06 eV, which makes the least direct gap 4.89 eV, as in HSE06. The band gap in HSE06 is 4.67 eV, and without phonons nothing is absorbed between the two.", "The transition across r²SCAN+U's least direct gap, at Γ, is forbidden or nearly so: its Kane energy 2|p|²/m is under 0.01 eV. The first transition at that point whose mean Kane energy is 1 eV or more lies 2.72 eV higher.", "Direct absorption that is under 1 per μm, but can still matter in a thick piece, begins at the least direct gap of 4.89 eV.", "Some polarisation reaches 1 per μm at 5.27 eV, and at 5.86 eV all of them do, a spread of 0.59 eV. The first polarisation lies at 14° from a and the last along b, 90° apart.", "Up to 12 eV, the mean ε₂, smoothed by 0.1 eV, has a peak of 2.7 at 10.5 eV."]}, "run_times": {"this_property": ["HSE06 single point with band energies (26 atoms, 18 k-points, bands at 6 k-points, spin-polarised): 76 s on 16 vCPUs (Intel Xeon).", "r²SCAN+U single point with independent-particle optics (26 atoms, 120 k-points, 205 bands, k·p interpolation between the k-points, spin-polarised): 3.4 min on 16 vCPUs (Intel Xeon).", "r²SCAN+U single point with independent-particle optics (26 atoms, 120 k-points, 1 k-point for the optics, 73 empty bands, spin-polarised): 2.0 min on 16 vCPUs (Intel Xeon).", "Together these used 1.8 vCPU-hours."]}}